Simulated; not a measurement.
{"step": "SiCl3OCH(CH3)2* → SiCl2OCH(CH3)2* + Cl*", "face": "C54-TiSi₂(111)", "about": "Part of a network of reactions for the thermal atomic layer deposition of TiSi2 on itself. The slab was cut from the crystal at rev-vdW-DF2's lattice (a = 4.805, b = 8.267, c = 8.541 Å), and is 6.9 Å thick, with its lowest 42% of atoms held and Si outermost. In rev-vdW-DF2 it had the lowest surface energy of 26 endings of 9 low-index faces that aren't polar, each in its smallest cell, at chemical potentials midway between those of the film's equilibria with its two neighbouring solids. In rev-vdW-DF2's tests of this slab with Cl, CO and an adatom, a finer k-mesh than the energies' moved an energy of adsorption by up to 0.01 eV (1.1%), a wider cell (where the site was the same) by 0.006 eV (0.5%), and more held layers by 0.04 eV (3.5%), where the percentages are of those energies' mean size. The film is taken to be this form of the crystal, though it may grow in another, or be amorphous.", "method": "Plane-wave PAW DFT in our DFT code. rev-vdW-DF2 made the structures and vibrations, from starts that learned potentials proposed, and r²SCAN+rVV10, optB88-vdW and RPBE are single points on those structures. optB88-vdW is close kin to rev-vdW-DF2, so their agreement shows little, and RPBE has no dispersion, so it binds large fragments too weakly. A star marks what is adsorbed. Each fragment is alone in its cell on a clean face, where a film that grows is crowded and rough. Energies are electronic, with no zero-point energy unless they say so. The slab is Ti24Si48, with its lowest 30 atoms held, in a cell of 1.36 nm² by 25 Å, with a dipole correction. Its k-mesh is 2×2 shifted for structures and 3×3 for energies, which are extrapolated from a Gaussian smearing of 0.2 eV. Each energy had a search for lower electronic states. rev-vdW-DF2's also tested for a magnet, and the other methods have spin only where it found one. Wavenumbers are with the slab held still, so by the reduced mass the stretch of a bond to one of its atoms is too low, by up to about half where that atom is much the lighter. Reactants and products are each at their lowest found, and apart, from runs that aren't among those timed here. For a metal complex that any cycle doses, a whole silane, H2, O2, O3 and N2O, that is only among the forms in which it lands from the gas. Free molecules and solids were relaxed in rev-vdW-DF2 too, in cells and meshes of their own, and each method has one cutoff for them and the slab. Atoms count as bonded within 1.22 times the sum of their covalent radii plus 0.1 Å, and hollows of different stacking aren't told apart.", "search": "The learned potential PET-MAD began 18 scans and 40 guesses with the bonds half made, and refined the lowest, which it also tried at 24 other places. Another learned potential climbed from 32 copies of the lowest tops. DFT tried 3 of the lowest paths, and a lower one may exist. Moves between sites and conformers are taken to be faster than the step. One calculator jumped between all these structures, which is the likely cause of any warning on its trajectory's energy.", "known_errors": ["Against 15 barriers of small molecules on Ru, Rh, Ir and NiAl, derived from measurements (three are those of functionals that match molecular beams, one of them RPBE), the mean absolute error was 0.41 eV (46% of the mean size) in rev-vdW-DF2, 0.50 (55%) in r²SCAN+rVV10, 0.35 (39%) in optB88-vdW and 0.16 (18%) in RPBE. On average rev-vdW-DF2 put the 7 from the gas 0.56 eV (77%) too low, the 5 splittings on the surface 0.29 eV (31%) too low and the 3 recombinations 0.28 eV (22%) too high. In rev-vdW-DF2, 29 differences between them of over 0.2 eV (0.87 on average) were 58% off, and 86% had the right sign. So rev-vdW-DF2 missed our pass mark (0.2 eV and 25%, with differences under 50% off and 85% right in sign). RPBE met it. Trends between faces are barely tested. No measured case had a halogen, a precursor or a large ligand, or was on Mo or a silicide.", "A random 162 steps were searched again on PET-MAD alone, about three times as hard and from another seed. In rev-vdW-DF2 its top was over 0.1 eV lower (about 14% of a typical barrier) in 24, and that much higher in 11. Only 10 of the lower ones were converged saddles that lead to the products, and those were at most 0.5 eV lower.", "As a test of the program alone, VASP made r²SCAN+rVV10 single points on the same structures for 1099 steps of smaller fragments without spin. Its barriers differed from our DFT code's by a mean 0.004 eV (0.6% of their mean size), and by at most 0.03."], "outcome": "The top is a saddle that was converged on DFT's forces, with a negative curvature along its mode. DFT relaxations from its two sides gave the structures before and after it. Those could stop at 0.05 eV/Å, so either may be a shelf and no true minimum.", "top_above_the_reactants_eV": {"rev-vdW-DF2": 0.7, "r²SCAN+rVV10": 0.83, "optB88-vdW": 0.75, "RPBE": 0.97, "range": "0.27 eV, 33% of their mean size (0.13 eV without RPBE)"}, "top_above_the_free_molecule_eV": {"rev-vdW-DF2": 0.12, "r²SCAN+rVV10": 0.24, "optB88-vdW": 0.01, "RPBE": 1.26, "range": "1.25 eV, 307% of their mean size (0.23 eV without RPBE)", "signs": "too near zero to tell"}, "reaction_energy_eV": {"rev-vdW-DF2": -0.77, "r²SCAN+rVV10": -0.66, "optB88-vdW": -0.66, "RPBE": -0.28, "range": "0.49 eV, 83% of their mean size (0.11 eV without RPBE)", "signs": "agree"}, "rates": {"about": "By transition-state theory, at kT/h over the highest in free energy of the top and the two sides, with no tunnelling, diffusion or count of equivalent paths. Where two fragments meet, a constant is per site, and is to be multiplied by both coverages. The adsorbate's atoms vibrate harmonically on a rigid slab, with imaginary modes and those under 50 cm⁻¹ raised to that, which understates the entropy of what is loosely bound.", "°C": [200, 300, 400], "forward": {"rev-vdW-DF2_zero_point_change_to_the_top_eV": -0.03, "rev-vdW-DF2_prefactor_over_the_top_at_300_°C_per_s": "2.1e+12", "log10_rate_constant_per_s": {"rev-vdW-DF2": [5.2, 6.5, 7.4], "r²SCAN+rVV10": [3.8, 5.3, 6.4], "optB88-vdW": [4.6, 6.0, 7.0], "RPBE": [2.3, 4.1, 5.4], "range": [2.9, 2.4, 2.0], "range_without_RPBE": [1.4, 1.2, 1.0]}}, "backward": {"rev-vdW-DF2_zero_point_change_to_the_top_eV": 0.0, "rev-vdW-DF2_prefactor_over_the_top_at_300_°C_per_s": "5.1e+12", "log10_rate_constant_per_s": {"rev-vdW-DF2": [-3.0, -0.2, 1.7], "r²SCAN+rVV10": [-3.1, -0.4, 1.6], "optB88-vdW": [-2.3, 0.3, 2.2], "RPBE": [-0.6, 1.7, 3.4], "range": [2.5, 2.1, 1.8], "range_without_RPBE": [0.8, 0.7, 0.6]}}, "from_the_gas": {"about": "Of an ideal gas that is trapped at every collision, and then either leaves or takes this step, on 15 sites a nm².", "collisions_per_site_and_s_at_10_Pa": [5800.0, 5300.0, 4900.0], "log10_chance_per_collision": {"rev-vdW-DF2": [-6.6, -6.3, -6.0], "r²SCAN+rVV10": [-8.0, -7.4, -6.9], "optB88-vdW": [-5.6, -5.4, -5.2], "RPBE": [-18.9, -16.3, -14.5], "range": [13.3, 10.9, 9.3], "range_without_RPBE": [2.4, 2.0, 1.7]}}}, "in_rev-vdW-DF2": {"apart": {"SiCl3OCH(CH3)2*": "no bond to the slab", "SiCl2OCH(CH3)2*": "O to 1 Si; Si to 1 Si and 1 Ti", "Cl*": "Cl to 1 Si and 1 Ti"}, "along_the_path": {"before": {"eV_against_the_top_on_the_structures_mesh": -0.65, "parting_Si12–Cl13_Å": 2.05, "bonded": "no bond to the slab"}, "top": {"eV_against_the_top_on_the_structures_mesh": 0.0, "parting_Si12–Cl13_Å": 2.3, "bonded": "Si to 1 Si; Cl to 1 Ti"}, "after": {"eV_against_the_top_on_the_structures_mesh": -0.92, "parting_Si12–Cl13_Å": 4.26, "bonded": "Si to 1 Si; Cl to 1 Si and 1 Ti"}}, "at_the_top": {"bonds_to_the_slab_Å": {"Si12–Si(s)": [2.64], "Cl13–Ti(s)": [2.62]}, "own_bonds_Å": {"C1–C5": 1.52, "C5–C7": 1.52, "C5–O11": 1.46, "O11–Si12": 1.64, "Si12–Cl13": 2.3, "Si12–Cl14": 2.1, "Si12–Cl15": 2.11}, "bader_charge_e": -0.38, "bader_charges_e": {"C1": 0.03, "C5": 0.45, "C7": 0.03, "O11": -1.35, "Si12": 2.56, "Cl13": -0.67, "Cl14": -0.73, "Cl15": -0.73}, "work_function_eV": {"clean": 4.68, "with_it": 4.87}, "d_band_centre_of_the_bonded_atoms_when_clean_eV": 1.13, "largest_move_of_a_slab_atom_Å": 0.14, "wavenumbers_cm-1": "64i 20 29 44 47 58 70 81 106 143 156 177 223 226 228 253 327 342 417 434 449 496 681 869 907 918 962 1076 1127 1157 1315 1323 1350 1363 1424 1428 1436 1450 2933 2936 2959 3002 3011 3015 3019", "structure_Å": "C1 0.00 0.00 3.35; H2 0.80 0.03 4.11; H3 0.47 -0.01 2.36; H4 -0.60 0.92 3.44; C5 -0.87 -1.23 3.56; H6 -1.35 -1.19 4.54; C7 -0.11 -2.54 3.40; H8 0.34 -2.61 2.40; H9 -0.78 -3.40 3.55; H10 0.70 -2.60 4.15; O11 -1.91 -1.19 2.53; Si12 -3.51 -1.54 2.63; Cl13 -4.48 -3.44 1.76; Cl14 -4.84 0.07 2.78; Cl15 -3.72 -2.34 4.56; Si(s) -3.41 -1.17 0.01; Ti(s) -4.64 -3.39 -0.86"}}, "notes": ["SiCl3OCH(CH3)2* is taken as it lands from the gas, with no full bond from its Si to the slab. A form with one may be much lower, and may be the one in which it lands on another face.", "In RPBE the reactant lies above the free molecule at this structure, so that method's rates here mean little."], "run_times": ["a search for a fragment's poses with the learned potential PET-MAD (87 atoms): 524 s on 16 vCPUs (AMD EPYC).", "a search for a step's saddles with the learned potential PET-MAD (87 atoms): 971 s on 16 vCPUs (AMD EPYC).", "rev-vdW-DF2 search for a saddle and its ends in our DFT code, with the learned potential PET-MAD choosing the steps, 2 runs (87 atoms): 529 to 1,235 s each on 16 vCPUs (AMD EPYC, Intel Xeon).", "rev-vdW-DF2 relaxation of a slab in our DFT code (72 atoms): 25 s on 16 vCPUs (AMD EPYC).", "rev-vdW-DF2 single point on a slab in our DFT code, with a search for lower electronic states, 3 runs (72 to 87 atoms): 14 to 416 s each on 16 vCPUs (AMD EPYC, Intel Xeon).", "r²SCAN+rVV10 single point on a slab in our DFT code, with a search for lower electronic states, 2 runs (72 to 87 atoms): 85 to 127 s each on 16 vCPUs (AMD EPYC).", "optB88-vdW single point on a slab in our DFT code, with a search for lower electronic states, 2 runs (72 to 87 atoms): 27 to 46 s each on 16 vCPUs (AMD EPYC).", "RPBE single point on a slab in our DFT code, with a search for lower electronic states, 2 runs (72 to 87 atoms): 19 to 38 s each on 16 vCPUs (AMD EPYC).", "searches for saddles and their ends with a learned potential, and not DFT (87 atoms): 28 s on one shared H100.", "rev-vdW-DF2 force constants of an adsorbate by finite differences in our DFT code, 3 runs (87 atoms): 330 to 444 s each on 16 vCPUs (AMD EPYC)."]}